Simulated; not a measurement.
{"material": "amorphous Be₀.₉Ca₀.₁O₁ on 4H-SiC", "family": "amorphous insulators on GaN and silicon carbide", "design": {"channel": "4H-SiC", "host": "Be", "guest": "Ca", "share": 0.1, "nitrogen": 0}, "what": "one periodic stack of amorphous Be₀.₉Ca₀.₁O₁ and 4H-SiC(0001), with two interfaces", "formula": "Be62Ca7C120H24O81Si120", "method": "Quenched from the melt with the learned potential PET-MAD, and partly relaxed in r²SCAN with the channel's inner planes held. The barriers use this stack's line-up, HSE06 edges for the channel, and dielectric-dependent PBE0 edges for the vibrating glass. The channel is two mirrored halves, whose backs are capped with hydrogen and face each other across a gap.", "check_against_measurements": {"summary": "Barriers for holes were compared with 18 photoemission values from three groups, mostly of simple oxides on GaN. A change of insulator within one group's values was 0.63 eV off, against 1.03 eV for predicting no change, but among the metal oxides alone it was hardly better than predicting no change. Barriers for electrons failed the same check (1.6 eV off, no better than no change), and oxynitrides, the interface's own dipole and the other properties are unchecked.", "properties": {"barrier for holes": {"bar": "missed, with an error in a change of 0.63 eV, where 0.5 was allowed and predicting no change gives 1.03", "least_change_taken_as_resolved": "0.65 eV"}}, "failed": {"barrier for electrons": "an error in a change of 1.63 eV, against a bar of 0.50 and 1.60 for predicting no change"}}, "known_limit": "Against 12 measured cases on GaN and SiC, ten of this method's conduction edges were within about 0.8 eV, as often high as low. MgO's was about 3 eV too low, and that of an oxide of Al and Ti 1.5 eV too high. So a change in the barrier for electrons between insulators was no better than predicting none.", "caveats": ["By our own rule, a cell is partly crystallised if its cations' strongest Bragg peak is over half a perfect crystal's. Glassy ones have 0.15 to 0.4 of it, and some lie between.", "The hybrid's gaps of these glasses can miss those of real films by about 2 eV either way. Silica's is 9.9 eV against a measured 8.9 (Afanas'ev and Stesmans, 2000), and MgO's barriers on GaN are 2.3 eV for holes and 0.1 for electrons, against a measured 1.2 and 2.8 (Supardan and colleagues, 2019)."], "quench_ps": 13.8, "partly_crystallised": false, "strongest_bragg_peak_of_the_cations": 0.12, "barriers_ev": {"electrons": 1.376, "holes": 3.212}, "r2scan_gap_at_one_k_point_ev": 2.334, "largest_force_left_ev_angstrom": 0.077, "structure_from_learned_potential": {"lattice_angstrom": [[9.228, 5.328, 0.0], [-9.228, 5.328, 0.0], [0.0, 0.0, 44.998]], "sites_fractional": [["Si", 0.0001, 0.5031, 0.6085], ["Si", 0.1686, 0.8342, 0.6084], ["Si", 0.0029, 0.0074, 0.6083], ["Si", 0.1679, 0.3343, 0.6096], ["Si", 0.3333, 0.6703, 0.6068], ["Si", 0.3282, 0.168, 0.6094], ["Si", 0.4971, 0.5054, 0.6093], ["Si", 0.6741, 0.836, 0.6098], ["Si", 0.5005, 0.0017, 0.6096], ["Si", 0.6678, 0.336, 0.6094], ["Si", 0.837, 0.6694, 0.607], ["Si", 0.8344, 0.1733, 0.6092], ["C", 0.1662, 0.6682, 0.594], ["C", 0.3344, 0.0024, 0.5958], ["C", 0.1674, 0.1702, 0.5936], ["C", 0.3321, 0.5028, 0.5946], ["C", 0.5048, 0.8369, 0.5957], ["C", 0.4996, 0.3366, 0.5967], ["C", 0.6679, 0.6678, 0.5951], ["C", 0.8342, 0.005, 0.5953], ["C", 0.6651, 0.1682, 0.5954], ["C", 0.8333, 0.5011, 0.5943], ["C", 0.0035, 0.8382, 0.5948], ["C", 0.002, 0.3373, 0.5954], ["Si", 0.1661, 0.6664, 0.5525], ["Si", 0.3334, 0.0005, 0.5533], ["Si", 0.1667, 0.1673, 0.5527], ["Si", 0.3327, 0.4999, 0.5529], ["Si", 0.5016, 0.8344, 0.5533], ["Si", 0.4999, 0.334, 0.5537], ["Si", 0.6665, 0.6667, 0.553], ["Si", 0.8333, 0.0011, 0.5533], ["Si", 0.6661, 0.1666, 0.5533], ["Si", 0.8331, 0.4997, 0.5527], ["Si", 0.0011, 0.8345, 0.5529], ["Si", 0.0005, 0.3339, 0.5533], ["C", 0.1667, 0.5, 0.5392], ["C", 0.3333, 0.8333, 0.5392], ["C", 0.1667, 1.0, 0.5392], ["C", 0.3333, 0.3333, 0.5392], ["C", 0.5, 0.6667, 0.5392], ["C", 0.5, 0.1667, 0.5392], ["C", 0.6667, 0.5, 0.5392], ["C", 0.8333, 0.8333, 0.5392], ["C", 0.6667, 1.0, 0.5392], ["C", 0.8333, 0.3333, 0.5392], ["C", 0.0, 0.6667, 0.5392], ["C", 0.0, 0.1667, 0.5392], ["Si", 0.1667, 0.5, 0.4971], ["Si", 0.3333, 0.8333, 0.4971], ["Si", 0.1667, 1.0, 0.4971], ["Si", 0.3333, 0.3333, 0.4971], ["Si", 0.5, 0.6667, 0.4971], ["Si", 0.5, 0.1667, 0.4971], ["Si", 0.6667, 0.5, 0.4971], ["Si", 0.8333, 0.8333, 0.4971], ["Si", 0.6667, 1.0, 0.4971], ["Si", 0.8333, 0.3333, 0.4971], ["Si", 0.0, 0.6667, 0.4971], ["Si", 0.0, 0.1667, 0.4971], ["C", 0.1667, 0.6667, 0.4831], ["C", 0.3333, 0.0, 0.4831], ["C", 0.1667, 0.1667, 0.4831], ["C", 0.3333, 0.5, 0.4831], ["C", 0.5, 0.8333, 0.4831], ["C", 0.5, 0.3333, 0.4831], ["C", 0.6667, 0.6667, 0.4831], ["C", 0.8333, 0.0, 0.4831], ["C", 0.6667, 0.1667, 0.4831], ["C", 0.8333, 0.5, 0.4831], ["C", 0.0, 0.8333, 0.4831], ["C", 0.0, 0.3333, 0.4831], ["Si", 0.1667, 0.6667, 0.4411], ["Si", 0.3333, 0.0, 0.4411], ["Si", 0.1667, 0.1667, 0.4411], ["Si", 0.3333, 0.5, 0.4411], ["Si", 0.5, 0.8333, 0.4411], ["Si", 0.5, 0.3333, 0.4411], ["Si", 0.6667, 0.6667, 0.4411], ["Si", 0.8333, 0.0, 0.4411], ["Si", 0.6667, 0.1667, 0.4411], ["Si", 0.8333, 0.5, 0.4411], ["Si", 0.0, 0.8333, 0.4411], ["Si", 0.0, 0.3333, 0.4411], ["C", 1.0, 0.5, 0.4273], ["C", 0.1667, 0.8333, 0.4273], ["C", 0.0, 0.0, 0.4273], ["C", 0.1667, 0.3333, 0.4273], ["C", 0.3333, 0.6667, 0.4273], ["C", 0.3333, 0.1667, 0.4273], ["C", 0.5, 0.5, 0.4273], ["C", 0.6667, 0.8333, 0.4273], ["C", 0.5, 1.0, 0.4273], ["C", 0.6667, 0.3333, 0.4273], ["C", 0.8333, 0.6667, 0.4273], ["C", 0.8333, 0.1667, 0.4273], ["Si", 1.0, 0.5, 0.3852], ["Si", 0.1667, 0.8333, 0.3852], ["Si", 0.0, 0.0, 0.3852], ["Si", 0.1667, 0.3333, 0.3852], ["Si", 0.3333, 0.6667, 0.3852], ["Si", 0.3333, 0.1667, 0.3852], ["Si", 0.5, 0.5, 0.3852], ["Si", 0.6667, 0.8333, 0.3852], ["Si", 0.5, 1.0, 0.3852], ["Si", 0.6667, 0.3333, 0.3852], ["Si", 0.8333, 0.6667, 0.3852], ["Si", 0.8333, 0.1667, 0.3852], ["C", 0.1667, 0.6667, 0.3712], ["C", 0.3333, 0.0, 0.3712], ["C", 0.1667, 0.1667, 0.3712], ["C", 0.3333, 0.5, 0.3712], ["C", 0.5, 0.8333, 0.3712], ["C", 0.5, 0.3333, 0.3712], ["C", 0.6667, 0.6667, 0.3712], ["C", 0.8333, 0.0, 0.3712], ["C", 0.6667, 0.1667, 0.3712], ["C", 0.8333, 0.5, 0.3712], ["C", 0.0, 0.8333, 0.3712], ["C", 0.0, 0.3333, 0.3712], ["H", 0.1667, 0.6667, 0.3474], ["H", 0.3333, 0.0, 0.3474], ["H", 0.1667, 0.1667, 0.3474], ["H", 0.3333, 0.5, 0.3474], ["H", 0.5, 0.8333, 0.3474], ["H", 0.5, 0.3333, 0.3474], ["H", 0.6667, 0.6667, 0.3474], ["H", 0.8333, 0.0, 0.3474], ["H", 0.6667, 0.1667, 0.3474], ["H", 0.8333, 0.5, 0.3474], ["H", 0.0, 0.8333, 0.3474], ["H", 0.0, 0.3333, 0.3474], ["Si", 0.998, 0.4976, 0.9994], ["Si", 0.1699, 0.8329, 0.999], ["Si", 0.998, 0.9986, 0.997], ["Si", 0.1716, 0.3368, 0.9968], ["Si", 0.3362, 0.6703, 0.9989], ["Si", 0.3418, 0.1728, 0.9981], ["Si", 0.5076, 0.5111, 0.9994], ["Si", 0.6688, 0.8372, 0.0028], ["Si", 0.509, 0.0005, 0.9998], ["Si", 0.6689, 0.335, 0.0004], ["Si", 0.8357, 0.6685, 0.0017], ["Si", 0.8382, 0.1733, 0.002], ["C", 0.1668, 0.665, 0.0132], ["C", 0.3398, 0.0033, 0.0121], ["C", 0.1693, 0.1663, 0.0112], ["C", 0.337, 0.5036, 0.0128], ["C", 0.5005, 0.8338, 0.0151], ["C", 0.5039, 0.3397, 0.013], ["C", 0.671, 0.6716, 0.0155], ["C", 0.8371, 0.0044, 0.0141], ["C", 0.6685, 0.1693, 0.0148], ["C", 0.834, 0.5004, 0.0143], ["C", 0.0036, 0.8362, 0.0134], ["C", 0.0059, 0.3364, 0.0139], ["Si", 0.1665, 0.666, 0.0554], ["Si", 0.3345, 0.0007, 0.0551], ["Si", 0.1669, 0.1664, 0.0545], ["Si", 0.3337, 0.5005, 0.0551], ["Si", 0.4994, 0.8331, 0.0564], ["Si", 0.5003, 0.3344, 0.0555], ["Si", 0.6668, 0.6671, 0.0567], ["Si", 0.8347, 0.0009, 0.0561], ["Si", 0.6664, 0.1669, 0.0564], ["Si", 0.8335, 0.4999, 0.0561], ["Si", 0.001, 0.8345, 0.0555], ["Si", 0.0018, 0.3342, 0.0558], ["C", 0.1667, 0.5, 0.0698], ["C", 0.3333, 0.8333, 0.0698], ["C", 0.1667, 1.0, 0.0698], ["C", 0.3333, 0.3333, 0.0698], ["C", 0.5, 0.6667, 0.0698], ["C", 0.5, 0.1667, 0.0698], ["C", 0.6667, 0.5, 0.0698], ["C", 0.8333, 0.8333, 0.0698], ["C", 0.6667, 1.0, 0.0698], ["C", 0.8333, 0.3333, 0.0698], ["C", 0.0, 0.6667, 0.0698], ["C", 0.0, 0.1667, 0.0698], ["Si", 0.1667, 0.5, 0.1119], ["Si", 0.3333, 0.8333, 0.1119], ["Si", 0.1667, 1.0, 0.1119], ["Si", 0.3333, 0.3333, 0.1119], ["Si", 0.5, 0.6667, 0.1119], ["Si", 0.5, 0.1667, 0.1119], ["Si", 0.6667, 0.5, 0.1119], ["Si", 0.8333, 0.8333, 0.1119], ["Si", 0.6667, 1.0, 0.1119], ["Si", 0.8333, 0.3333, 0.1119], ["Si", 0.0, 0.6667, 0.1119], ["Si", 0.0, 0.1667, 0.1119], ["C", 0.1667, 0.6667, 0.1259], ["C", 0.3333, 0.0, 0.1259], ["C", 0.1667, 0.1667, 0.1259], ["C", 0.3333, 0.5, 0.1259], ["C", 0.5, 0.8333, 0.1259], ["C", 0.5, 0.3333, 0.1259], ["C", 0.6667, 0.6667, 0.1259], ["C", 0.8333, 0.0, 0.1259], ["C", 0.6667, 0.1667, 0.1259], ["C", 0.8333, 0.5, 0.1259], ["C", 0.0, 0.8333, 0.1259], ["C", 0.0, 0.3333, 0.1259], ["Si", 0.1667, 0.6667, 0.1679], ["Si", 0.3333, 0.0, 0.1679], ["Si", 0.1667, 0.1667, 0.1679], ["Si", 0.3333, 0.5, 0.1679], ["Si", 0.5, 0.8333, 0.1679], ["Si", 0.5, 0.3333, 0.1679], ["Si", 0.6667, 0.6667, 0.1679], ["Si", 0.8333, 0.0, 0.1679], ["Si", 0.6667, 0.1667, 0.1679], ["Si", 0.8333, 0.5, 0.1679], ["Si", 0.0, 0.8333, 0.1679], ["Si", 0.0, 0.3333, 0.1679], ["C", 1.0, 0.5, 0.1817], ["C", 0.1667, 0.8333, 0.1817], ["C", 0.0, 0.0, 0.1817], ["C", 0.1667, 0.3333, 0.1817], ["C", 0.3333, 0.6667, 0.1817], ["C", 0.3333, 0.1667, 0.1817], ["C", 0.5, 0.5, 0.1817], ["C", 0.6667, 0.8333, 0.1817], ["C", 0.5, 1.0, 0.1817], ["C", 0.6667, 0.3333, 0.1817], ["C", 0.8333, 0.6667, 0.1817], ["C", 0.8333, 0.1667, 0.1817], ["Si", 1.0, 0.5, 0.2238], ["Si", 0.1667, 0.8333, 0.2238], ["Si", 0.0, 0.0, 0.2238], ["Si", 0.1667, 0.3333, 0.2238], ["Si", 0.3333, 0.6667, 0.2238], ["Si", 0.3333, 0.1667, 0.2238], ["Si", 0.5, 0.5, 0.2238], ["Si", 0.6667, 0.8333, 0.2238], ["Si", 0.5, 1.0, 0.2238], ["Si", 0.6667, 0.3333, 0.2238], ["Si", 0.8333, 0.6667, 0.2238], ["Si", 0.8333, 0.1667, 0.2238], ["C", 0.1667, 0.6667, 0.2378], ["C", 0.3333, 0.0, 0.2378], ["C", 0.1667, 0.1667, 0.2378], ["C", 0.3333, 0.5, 0.2378], ["C", 0.5, 0.8333, 0.2378], ["C", 0.5, 0.3333, 0.2378], ["C", 0.6667, 0.6667, 0.2378], ["C", 0.8333, 0.0, 0.2378], ["C", 0.6667, 0.1667, 0.2378], ["C", 0.8333, 0.5, 0.2378], ["C", 0.0, 0.8333, 0.2378], ["C", 0.0, 0.3333, 0.2378], ["H", 0.1667, 0.6667, 0.2616], ["H", 0.3333, 0.0, 0.2616], ["H", 0.1667, 0.1667, 0.2616], ["H", 0.3333, 0.5, 0.2616], ["H", 0.5, 0.8333, 0.2616], ["H", 0.5, 0.3333, 0.2616], ["H", 0.6667, 0.6667, 0.2616], ["H", 0.8333, 0.0, 0.2616], ["H", 0.6667, 0.1667, 0.2616], ["H", 0.8333, 0.5, 0.2616], ["H", 0.0, 0.8333, 0.2616], ["H", 0.0, 0.3333, 0.2616], ["Be", 0.1105, 0.15, 0.8413], ["Be", 0.7054, 0.715, 0.8869], ["Be", 0.0744, 0.1857, 0.7193], ["O", 0.1716, 0.8261, 0.9634], ["Be", 0.9235, 0.7375, 0.7115], ["O", 0.5341, 0.5435, 0.9631], ["O", 0.1778, 0.3249, 0.6455], ["O", 0.2946, 0.4685, 0.8865], ["Be", 0.7956, 0.9182, 0.8459], ["O", 0.8122, 0.7814, 0.6939], ["Be", 0.4662, 0.8323, 0.9472], ["O", 0.7848, 0.024, 0.9218], ["Be", 0.3437, 0.2196, 0.8529], ["Ca", 0.6883, 0.3311, 0.8303], ["O", 0.1022, 0.3088, 0.84], ["O", 0.3317, 0.0749, 0.7105], ["Be", 0.339, 0.9907, 0.7749], ["Be", 0.8321, 0.5974, 0.8557], ["O", 0.7534, 0.4537, 0.8768], ["Be", 0.7072, 0.0192, 0.9535], ["O", 0.8229, 0.1772, 0.9657], ["O", 0.0301, 0.6845, 0.7733], ["O", 0.3721, 0.9929, 0.8089], ["O", 0.1061, 0.826, 0.8254], ["O", 0.1027, 0.4841, 0.7094], ["Be", 0.6154, 0.4348, 0.8923], ["O", 0.98, 0.5081, 0.6451], ["O", 0.9976, 0.9666, 0.9038], ["Be", 0.9987, 0.5237, 0.6929], ["Be", 0.5245, 0.261, 0.9453], ["O", 0.4357, 0.6579, 0.8502], ["Be", 0.4539, 0.2033, 0.7342], ["O", 0.8578, 0.6841, 0.6436], ["Be", 0.3761, 0.5693, 0.6595], ["Be", 0.4462, 0.4628, 0.7355], ["O", 0.664, 0.9993, 0.7631], ["O", 0.834, 0.3068, 0.9163], ["Ca", 0.1889, 0.9901, 0.9324], ["Be", 0.9605, 0.1484, 0.7614], ["Ca", 0.3605, 0.4111, 0.93], ["Be", 0.8837, 0.1939, 0.9132], ["Be", 0.2666, 0.2994, 0.7607], ["O", 0.9473, 0.0539, 0.8506], ["Be", 0.0974, 0.3232, 0.8064], ["O", 0.6099, 0.8303, 0.7144], ["O", 0.1293, 0.1391, 0.6931], ["O", 0.6075, 0.3181, 0.7158], ["Be", 0.4458, 0.0299, 0.8401], ["O", 0.854, 0.3614, 0.6927], ["O", 0.0121, 0.0275, 0.6442], ["O", 0.2415, 0.6201, 0.7871], ["Be", 0.1591, 0.1686, 0.6576], ["O", 0.7025, 0.8331, 0.6459], ["O", 0.1698, 0.8078, 0.645], ["Be", 0.9125, 0.5562, 0.7536], ["O", 0.3473, 0.692, 0.9624], ["Be", 0.6088, 0.106, 0.7713], ["O", 0.2036, 0.1893, 0.8736], ["O", 0.4245, 0.387, 0.841], ["Be", 0.0474, 0.0003, 0.7614], ["Be", 0.1705, 0.0307, 0.7095], ["Be", 0.5612, 0.8268, 0.8469], ["O", 0.4713, 0.0826, 0.753], ["Be", 0.6799, 0.4858, 0.7243], ["O", 0.9356, 0.1912, 0.7247], ["O", 0.3342, 0.6787, 0.6436], ["Be", 0.8849, 0.942, 0.9302], ["O", 0.313, 0.4829, 0.743], ["Be", 0.8281, 0.3313, 0.9506], ["Be", 0.9564, 0.3525, 0.7226], ["O", 0.7625, 0.7574, 0.9225], ["O", 0.5012, 0.8428, 0.9138], ["Be", 0.6766, 0.6954, 0.9536], ["Be", 0.1851, 0.6967, 0.7688], ["Be", 0.9404, 0.2186, 0.8574], ["O", 0.3656, 0.9943, 0.9039], ["Be", 0.3201, 0.8181, 0.6586], ["Ca", 0.2642, 0.7405, 0.8332], ["O", 0.6806, 0.3361, 0.6459], ["O", 0.6683, 0.8406, 0.9659], ["Be", 0.3583, 0.9517, 0.7243], ["Be", 0.8589, 0.3075, 0.7771], ["Be", 0.282, 0.5163, 0.7754], ["Be", 0.9579, 0.8136, 0.8911], ["O", 0.5727, 0.5515, 0.887], ["O", 0.1818, 0.3452, 0.9613], ["Be", 0.0325, 0.0925, 0.884], ["Be", 0.8111, 0.3453, 0.8846], ["O", 0.9685, 0.4751, 0.9635], ["Be", 0.0032, 0.6781, 0.6574], ["Be", 0.6506, 0.9791, 0.7295], ["Be", 0.4567, 0.7614, 0.7012], ["Be", 0.1162, 0.8427, 0.7545], ["O", 0.4786, 0.98, 0.6465], ["Ca", 0.4912, 0.3344, 0.673], ["O", 0.8266, 0.265, 0.8578], ["O", 0.6464, 0.0866, 0.7026], ["O", 0.5794, 0.551, 0.7167], ["Be", 0.7892, 0.7633, 0.6604], ["Be", 0.8751, 0.7078, 0.9347], ["Be", 0.705, 0.2563, 0.7065], ["O", 0.9049, 0.4098, 0.7502], ["Be", 0.2044, 0.979, 0.8117], ["O", 0.1748, 0.9789, 0.7761], ["Be", 0.9866, 0.6971, 0.8092], ["O", 0.3085, 0.169, 0.6454], ["Be", 0.8337, 0.3424, 0.6574], ["O", 0.4095, 0.3151, 0.7485], ["O", 0.8141, 0.6658, 0.9657], ["Be", 0.6544, 0.9081, 0.9021], ["O", 0.049, 0.8945, 0.7285], ["O", 0.8975, 0.9844, 0.7721], ["O", 0.3896, 0.8615, 0.6939], ["O", 0.9955, 0.7311, 0.9142], ["O", 0.4777, 0.9202, 0.8551], ["O", 0.6703, 0.3223, 0.9631], ["O", 0.2323, 0.1472, 0.8216], ["O", 0.3715, 0.1906, 0.9612], ["O", 0.705, 0.242, 0.7882], ["Be", 0.4482, 0.5189, 0.8626], ["Be", 0.3206, 0.3186, 0.816], ["Be", 0.1692, 0.3265, 0.8755], ["O", 0.3778, 0.6026, 0.6924], ["O", 0.6926, 0.8928, 0.8192], ["O", 0.4588, 0.1653, 0.8571], ["O", 0.0114, 0.2292, 0.892], ["Be", 0.3326, 0.6234, 0.878], ["O", 0.0013, 0.6688, 0.6912], ["Be", 0.7479, 0.9491, 0.7872], ["O", 0.1232, 0.1702, 0.7506], ["O", 0.981, 0.9844, 0.9607], ["Be", 0.6668, 0.7201, 0.7107], ["O", 0.4818, 0.5178, 0.6457], ["O", 0.8332, 0.1961, 0.6452], ["Be", 0.5224, 0.0018, 0.68], ["O", 0.2633, 0.834, 0.7488], ["O", 0.8431, 0.7381, 0.867], ["Be", 0.3951, 0.8724, 0.8907], ["Ca", 0.852, 0.0413, 0.6784], ["O", 0.5161, 0.292, 0.9113], ["O", 0.8601, 0.5675, 0.8238], ["Ca", 0.1379, 0.6443, 0.9311], ["Be", 0.2542, 0.5211, 0.7142], ["O", 0.2562, 0.7073, 0.8847], ["O", 0.8262, 0.6022, 0.7345], ["O", 0.6848, 0.8517, 0.8731], ["O", 0.2577, 0.3739, 0.7919], ["O", 0.5399, 0.9884, 0.9634], ["Be", 0.4525, 0.1443, 0.8921], ["O", 0.9717, 0.262, 0.7854]]}, "structure_after_r2scan": {"lattice_angstrom": [[9.228, 5.328, 0.0], [-9.228, 5.328, 0.0], [0.0, 0.0, 44.998]], "sites_fractional": [["Si", 0.9979, 0.5003, 0.6086], ["Si", 0.1649, 0.8305, 0.6086], ["Si", 0.0014, 0.0068, 0.6087], ["Si", 0.1688, 0.3355, 0.6095], ["Si", 0.3313, 0.6665, 0.6067], ["Si", 0.3273, 0.1661, 0.6098], ["Si", 0.4966, 0.5035, 0.6092], ["Si", 0.6722, 0.8334, 0.6099], ["Si", 0.4974, 0.9974, 0.61], ["Si", 0.6667, 0.3336, 0.6094], ["Si", 0.835, 0.6674, 0.6072], ["Si", 0.8326, 0.1706, 0.6093], ["C", 0.1642, 0.6658, 0.5939], ["C", 0.3319, 1.0, 0.5963], ["C", 0.1667, 0.1696, 0.5942], ["C", 0.3319, 0.501, 0.5941], ["C", 0.503, 0.8341, 0.5959], ["C", 0.4985, 0.3341, 0.5968], ["C", 0.6668, 0.6661, 0.5951], ["C", 0.8327, 0.003, 0.5955], ["C", 0.6632, 0.1652, 0.5956], ["C", 0.832, 0.4996, 0.5943], ["C", 0.0014, 0.8371, 0.5952], ["C", 0.0011, 0.335, 0.5957], ["Si", 0.1656, 0.6659, 0.5525], ["Si", 0.333, 0.0001, 0.5535], ["Si", 0.1667, 0.1674, 0.5529], ["Si", 0.3327, 0.4996, 0.5526], ["Si", 0.5014, 0.8339, 0.5533], ["Si", 0.4997, 0.3334, 0.5538], ["Si", 0.6663, 0.6663, 0.553], ["Si", 0.833, 0.0007, 0.5533], ["Si", 0.6655, 0.1658, 0.5534], ["Si", 0.8329, 0.4996, 0.5527], ["Si", 0.0008, 0.8345, 0.553], ["Si", 0.0006, 0.3337, 0.5533], ["C", 0.1667, 0.5, 0.5392], ["C", 0.3333, 0.8333, 0.5392], ["C", 0.1667, 1.0, 0.5392], ["C", 0.3333, 0.3333, 0.5392], ["C", 0.5, 0.6667, 0.5392], ["C", 0.5, 0.1667, 0.5392], ["C", 0.6667, 0.5, 0.5392], ["C", 0.8333, 0.8333, 0.5392], ["C", 0.6667, 1.0, 0.5392], ["C", 0.8333, 0.3333, 0.5392], ["C", 0.0, 0.6667, 0.5392], ["C", 0.0, 0.1667, 0.5392], ["Si", 0.1667, 0.5, 0.4971], ["Si", 0.3333, 0.8333, 0.4971], ["Si", 0.1667, 1.0, 0.4971], ["Si", 0.3333, 0.3333, 0.4971], ["Si", 0.5, 0.6667, 0.4971], ["Si", 0.5, 0.1667, 0.4971], ["Si", 0.6667, 0.5, 0.4971], ["Si", 0.8333, 0.8333, 0.4971], ["Si", 0.6667, 1.0, 0.4971], ["Si", 0.8333, 0.3333, 0.4971], ["Si", 0.0, 0.6667, 0.4971], ["Si", 0.0, 0.1667, 0.4971], ["C", 0.1667, 0.6667, 0.4831], ["C", 0.3333, 0.0, 0.4831], ["C", 0.1667, 0.1667, 0.4831], ["C", 0.3333, 0.5, 0.4831], ["C", 0.5, 0.8333, 0.4831], ["C", 0.5, 0.3333, 0.4831], ["C", 0.6667, 0.6667, 0.4831], ["C", 0.8333, 0.0, 0.4831], ["C", 0.6667, 0.1667, 0.4831], ["C", 0.8333, 0.5, 0.4831], ["C", 0.0, 0.8333, 0.4831], ["C", 0.0, 0.3333, 0.4831], ["Si", 0.1667, 0.6667, 0.4411], ["Si", 0.3333, 0.0, 0.4411], ["Si", 0.1667, 0.1667, 0.4411], ["Si", 0.3333, 0.5, 0.4411], ["Si", 0.5, 0.8333, 0.4411], ["Si", 0.5, 0.3333, 0.4411], ["Si", 0.6667, 0.6667, 0.4411], ["Si", 0.8333, 0.0, 0.4411], ["Si", 0.6667, 0.1667, 0.4411], ["Si", 0.8333, 0.5, 0.4411], ["Si", 0.0, 0.8333, 0.4411], ["Si", 0.0, 0.3333, 0.4411], ["C", 1.0, 0.5, 0.4273], ["C", 0.1667, 0.8333, 0.4273], ["C", 0.0, 0.0, 0.4273], ["C", 0.1667, 0.3333, 0.4273], ["C", 0.3333, 0.6667, 0.4273], ["C", 0.3333, 0.1667, 0.4273], ["C", 0.5, 0.5, 0.4273], ["C", 0.6667, 0.8333, 0.4273], ["C", 0.5, 1.0, 0.4273], ["C", 0.6667, 0.3333, 0.4273], ["C", 0.8333, 0.6667, 0.4273], ["C", 0.8333, 0.1667, 0.4273], ["Si", 1.0, 0.5, 0.3852], ["Si", 0.1667, 0.8333, 0.3852], ["Si", 0.0, 0.0, 0.3852], ["Si", 0.1667, 0.3333, 0.3852], ["Si", 0.3333, 0.6667, 0.3852], ["Si", 0.3333, 0.1667, 0.3852], ["Si", 0.5, 0.5, 0.3852], ["Si", 0.6667, 0.8333, 0.3852], ["Si", 0.5, 1.0, 0.3852], ["Si", 0.6667, 0.3333, 0.3852], ["Si", 0.8333, 0.6667, 0.3852], ["Si", 0.8333, 0.1667, 0.3852], ["C", 0.1667, 0.6667, 0.3712], ["C", 0.3333, 0.0, 0.3712], ["C", 0.1667, 0.1667, 0.3712], ["C", 0.3333, 0.5, 0.3712], ["C", 0.5, 0.8333, 0.3712], ["C", 0.5, 0.3333, 0.3712], ["C", 0.6667, 0.6667, 0.3712], ["C", 0.8333, 0.0, 0.3712], ["C", 0.6667, 0.1667, 0.3712], ["C", 0.8333, 0.5, 0.3712], ["C", 0.0, 0.8333, 0.3712], ["C", 0.0, 0.3333, 0.3712], ["H", 0.1667, 0.6667, 0.3474], ["H", 0.3333, 0.0, 0.3474], ["H", 0.1667, 0.1667, 0.3474], ["H", 0.3333, 0.5, 0.3474], ["H", 0.5, 0.8333, 0.3474], ["H", 0.5, 0.3333, 0.3474], ["H", 0.6667, 0.6667, 0.3474], ["H", 0.8333, 0.0, 0.3474], ["H", 0.6667, 0.1667, 0.3474], ["H", 0.8333, 0.5, 0.3474], ["H", 0.0, 0.8333, 0.3474], ["H", 0.0, 0.3333, 0.3474], ["Si", 0.9944, 0.4931, 0.9999], ["Si", 0.1663, 0.8287, 0.9992], ["Si", 0.9953, 0.9948, 0.9974], ["Si", 0.1682, 0.3332, 0.9973], ["Si", 0.3329, 0.6666, 0.9994], ["Si", 0.3382, 0.1685, 0.9985], ["Si", 0.504, 0.5066, 0.9999], ["Si", 0.6664, 0.8332, 0.0031], ["Si", 0.506, 0.9967, 0.0001], ["Si", 0.6661, 0.3308, 0.0006], ["Si", 0.8328, 0.6646, 0.0021], ["Si", 0.8354, 0.1687, 0.0022], ["C", 0.1639, 0.6616, 0.0133], ["C", 0.3369, 0.9996, 0.0121], ["C", 0.1666, 0.1632, 0.0113], ["C", 0.3341, 0.5002, 0.013], ["C", 0.4984, 0.8305, 0.0153], ["C", 0.5013, 0.3359, 0.0131], ["C", 0.6683, 0.6678, 0.0157], ["C", 0.8347, 0.0007, 0.0143], ["C", 0.6664, 0.1659, 0.0149], ["C", 0.8313, 0.4971, 0.0145], ["C", 0.001, 0.8328, 0.0135], ["C", 0.0029, 0.3325, 0.0142], ["Si", 0.1658, 0.6651, 0.0555], ["Si", 0.3341, 1.0, 0.0551], ["Si", 0.1664, 0.1656, 0.0546], ["Si", 0.3332, 0.5, 0.0553], ["Si", 0.4991, 0.8325, 0.0565], ["Si", 0.5, 0.3339, 0.0556], ["Si", 0.6664, 0.6666, 0.0568], ["Si", 0.8344, 0.0004, 0.0561], ["Si", 0.666, 0.1663, 0.0564], ["Si", 0.8329, 0.4992, 0.0562], ["Si", 0.0005, 0.8338, 0.0555], ["Si", 0.0012, 0.3335, 0.0558], ["C", 0.1667, 0.5, 0.0698], ["C", 0.3333, 0.8333, 0.0698], ["C", 0.1667, 1.0, 0.0698], ["C", 0.3333, 0.3333, 0.0698], ["C", 0.5, 0.6667, 0.0698], ["C", 0.5, 0.1667, 0.0698], ["C", 0.6667, 0.5, 0.0698], ["C", 0.8333, 0.8333, 0.0698], ["C", 0.6667, 1.0, 0.0698], ["C", 0.8333, 0.3333, 0.0698], ["C", 0.0, 0.6667, 0.0698], ["C", 0.0, 0.1667, 0.0698], ["Si", 0.1667, 0.5, 0.1119], ["Si", 0.3333, 0.8333, 0.1119], ["Si", 0.1667, 1.0, 0.1119], ["Si", 0.3333, 0.3333, 0.1119], ["Si", 0.5, 0.6667, 0.1119], ["Si", 0.5, 0.1667, 0.1119], ["Si", 0.6667, 0.5, 0.1119], ["Si", 0.8333, 0.8333, 0.1119], ["Si", 0.6667, 1.0, 0.1119], ["Si", 0.8333, 0.3333, 0.1119], ["Si", 0.0, 0.6667, 0.1119], ["Si", 0.0, 0.1667, 0.1119], ["C", 0.1667, 0.6667, 0.1259], ["C", 0.3333, 0.0, 0.1259], ["C", 0.1667, 0.1667, 0.1259], ["C", 0.3333, 0.5, 0.1259], ["C", 0.5, 0.8333, 0.1259], ["C", 0.5, 0.3333, 0.1259], ["C", 0.6667, 0.6667, 0.1259], ["C", 0.8333, 0.0, 0.1259], ["C", 0.6667, 0.1667, 0.1259], ["C", 0.8333, 0.5, 0.1259], ["C", 0.0, 0.8333, 0.1259], ["C", 0.0, 0.3333, 0.1259], ["Si", 0.1667, 0.6667, 0.1679], ["Si", 0.3333, 0.0, 0.1679], ["Si", 0.1667, 0.1667, 0.1679], ["Si", 0.3333, 0.5, 0.1679], ["Si", 0.5, 0.8333, 0.1679], ["Si", 0.5, 0.3333, 0.1679], ["Si", 0.6667, 0.6667, 0.1679], ["Si", 0.8333, 0.0, 0.1679], ["Si", 0.6667, 0.1667, 0.1679], ["Si", 0.8333, 0.5, 0.1679], ["Si", 0.0, 0.8333, 0.1679], ["Si", 0.0, 0.3333, 0.1679], ["C", 1.0, 0.5, 0.1817], ["C", 0.1667, 0.8333, 0.1817], ["C", 0.0, 0.0, 0.1817], ["C", 0.1667, 0.3333, 0.1817], ["C", 0.3333, 0.6667, 0.1817], ["C", 0.3333, 0.1667, 0.1817], ["C", 0.5, 0.5, 0.1817], ["C", 0.6667, 0.8333, 0.1817], ["C", 0.5, 1.0, 0.1817], ["C", 0.6667, 0.3333, 0.1817], ["C", 0.8333, 0.6667, 0.1817], ["C", 0.8333, 0.1667, 0.1817], ["Si", 1.0, 0.5, 0.2238], ["Si", 0.1667, 0.8333, 0.2238], ["Si", 0.0, 0.0, 0.2238], ["Si", 0.1667, 0.3333, 0.2238], ["Si", 0.3333, 0.6667, 0.2238], ["Si", 0.3333, 0.1667, 0.2238], ["Si", 0.5, 0.5, 0.2238], ["Si", 0.6667, 0.8333, 0.2238], ["Si", 0.5, 1.0, 0.2238], ["Si", 0.6667, 0.3333, 0.2238], ["Si", 0.8333, 0.6667, 0.2238], ["Si", 0.8333, 0.1667, 0.2238], ["C", 0.1667, 0.6667, 0.2378], ["C", 0.3333, 0.0, 0.2378], ["C", 0.1667, 0.1667, 0.2378], ["C", 0.3333, 0.5, 0.2378], ["C", 0.5, 0.8333, 0.2378], ["C", 0.5, 0.3333, 0.2378], ["C", 0.6667, 0.6667, 0.2378], ["C", 0.8333, 0.0, 0.2378], ["C", 0.6667, 0.1667, 0.2378], ["C", 0.8333, 0.5, 0.2378], ["C", 0.0, 0.8333, 0.2378], ["C", 0.0, 0.3333, 0.2378], ["H", 0.1667, 0.6667, 0.2616], ["H", 0.3333, 0.0, 0.2616], ["H", 0.1667, 0.1667, 0.2616], ["H", 0.3333, 0.5, 0.2616], ["H", 0.5, 0.8333, 0.2616], ["H", 0.5, 0.3333, 0.2616], ["H", 0.6667, 0.6667, 0.2616], ["H", 0.8333, 0.0, 0.2616], ["H", 0.6667, 0.1667, 0.2616], ["H", 0.8333, 0.5, 0.2616], ["H", 0.0, 0.8333, 0.2616], ["H", 0.0, 0.3333, 0.2616], ["Be", 0.0969, 0.1275, 0.8411], ["Be", 0.6932, 0.6963, 0.8873], ["Be", 0.067, 0.1701, 0.7203], ["O", 0.1658, 0.8197, 0.9636], ["Be", 0.9038, 0.7149, 0.712], ["O", 0.5274, 0.537, 0.9635], ["O", 0.1913, 0.3427, 0.6463], ["O", 0.2853, 0.4467, 0.8871], ["Be", 0.7831, 0.8952, 0.8461], ["O", 0.7927, 0.758, 0.6945], ["Be", 0.4571, 0.8268, 0.9475], ["O", 0.7771, 0.0111, 0.9218], ["Be", 0.3308, 0.1954, 0.8531], ["Ca", 0.6725, 0.3079, 0.8318], ["O", 0.0937, 0.2883, 0.8399], ["O", 0.3103, 0.0346, 0.7119], ["Be", 0.3272, 0.9821, 0.7771], ["Be", 0.8161, 0.5778, 0.8558], ["O", 0.7441, 0.4367, 0.8774], ["Be", 0.7025, 0.0094, 0.9538], ["O", 0.8189, 0.1684, 0.9657], ["O", 0.0103, 0.6563, 0.7735], ["O", 0.3482, 0.9614, 0.8105], ["O", 0.0827, 0.7992, 0.8262], ["O", 0.0837, 0.4768, 0.7152], ["Be", 0.6052, 0.415, 0.8928], ["O", 0.9748, 0.5005, 0.6454], ["O", 0.9867, 0.9475, 0.9042], ["Be", 0.9822, 0.5096, 0.696], ["Be", 0.5187, 0.2474, 0.9457], ["O", 0.4225, 0.6341, 0.8503], ["Be", 0.438, 0.1736, 0.7344], ["O", 0.8526, 0.678, 0.6439], ["Be", 0.3292, 0.515, 0.6572], ["Be", 0.4245, 0.4379, 0.7347], ["O", 0.6393, 0.9669, 0.7629], ["O", 0.8325, 0.2968, 0.9167], ["Ca", 0.1811, 0.9809, 0.9328], ["Be", 0.9472, 0.1247, 0.7619], ["Ca", 0.3531, 0.3969, 0.9316], ["Be", 0.8782, 0.1808, 0.9138], ["Be", 0.2525, 0.2584, 0.7634], ["O", 0.9343, 0.0328, 0.8508], ["Be", 0.0891, 0.3072, 0.8064], ["O", 0.5782, 0.7941, 0.7137], ["O", 0.1273, 0.1281, 0.6942], ["O", 0.5894, 0.2907, 0.7155], ["Be", 0.4312, 0.0053, 0.8406], ["O", 0.8417, 0.3441, 0.6936], ["O", 0.0121, 0.0338, 0.6446], ["O", 0.2155, 0.5863, 0.7881], ["Be", 0.1598, 0.1614, 0.6587], ["O", 0.7016, 0.8303, 0.6461], ["O", 0.1607, 0.7987, 0.6453], ["Be", 0.8866, 0.5259, 0.7552], ["O", 0.3413, 0.6871, 0.9629], ["Be", 0.5914, 0.0783, 0.7734], ["O", 0.1923, 0.1663, 0.8738], ["O", 0.4129, 0.3638, 0.8416], ["Be", 0.0256, 0.9691, 0.7611], ["Be", 0.1557, 0.0091, 0.7103], ["Be", 0.5476, 0.8031, 0.8471], ["O", 0.4601, 0.0779, 0.7583], ["Be", 0.6593, 0.4572, 0.7244], ["O", 0.929, 0.177, 0.7254], ["O", 0.3212, 0.6624, 0.6432], ["Be", 0.8772, 0.9292, 0.9308], ["O", 0.3086, 0.4792, 0.7433], ["Be", 0.8245, 0.3219, 0.951], ["Be", 0.9389, 0.333, 0.7252], ["O", 0.7509, 0.7423, 0.9226], ["O", 0.4935, 0.831, 0.9142], ["Be", 0.6694, 0.6875, 0.9543], ["Be", 0.1622, 0.6608, 0.7677], ["Be", 0.9316, 0.2011, 0.8578], ["O", 0.3511, 0.9718, 0.9039], ["Be", 0.3048, 0.7957, 0.657], ["Ca", 0.2462, 0.717, 0.8338], ["O", 0.6792, 0.3329, 0.646], ["O", 0.6671, 0.8355, 0.9662], ["Be", 0.3052, 0.8884, 0.7187], ["Be", 0.8405, 0.2754, 0.7797], ["Be", 0.2713, 0.4948, 0.7755], ["Be", 0.9462, 0.7943, 0.8914], ["O", 0.5623, 0.5315, 0.8874], ["O", 0.1759, 0.3403, 0.9618], ["Be", 0.0203, 0.0713, 0.8841], ["Be", 0.8068, 0.3329, 0.8852], ["O", 0.9628, 0.4672, 0.9641], ["Be", 0.9942, 0.665, 0.6577], ["Be", 0.6198, 0.9427, 0.7294], ["Be", 0.4305, 0.7225, 0.6979], ["Be", 0.1004, 0.815, 0.7548], ["O", 0.4706, 0.9685, 0.6467], ["Ca", 0.4963, 0.3384, 0.6719], ["O", 0.8208, 0.2508, 0.8586], ["O", 0.6285, 0.0598, 0.7032], ["O", 0.5603, 0.5223, 0.7156], ["Be", 0.7763, 0.7495, 0.6608], ["Be", 0.8617, 0.6893, 0.9348], ["Be", 0.6899, 0.232, 0.7066], ["O", 0.8685, 0.3737, 0.7524], ["Be", 0.1833, 0.9498, 0.8125], ["O", 0.1581, 0.9507, 0.7766], ["Be", 0.9665, 0.6718, 0.8093], ["O", 0.3071, 0.1678, 0.6461], ["Be", 0.8291, 0.336, 0.6576], ["O", 0.3901, 0.2896, 0.7473], ["O", 0.8073, 0.6585, 0.9662], ["Be", 0.6459, 0.8927, 0.9024], ["O", 0.0298, 0.8711, 0.7295], ["O", 0.8786, 0.9591, 0.7719], ["O", 0.367, 0.8295, 0.692], ["O", 0.9815, 0.7103, 0.9144], ["O", 0.4648, 0.8969, 0.8555], ["O", 0.6655, 0.3142, 0.9632], ["O", 0.2186, 0.1243, 0.8215], ["O", 0.3659, 0.184, 0.9614], ["O", 0.6926, 0.1997, 0.7934], ["Be", 0.4366, 0.4965, 0.8632], ["Be", 0.3081, 0.2978, 0.8168], ["Be", 0.1612, 0.3047, 0.876], ["O", 0.343, 0.5613, 0.6906], ["O", 0.6782, 0.8653, 0.8192], ["O", 0.4454, 0.1417, 0.8574], ["O", 0.0033, 0.2106, 0.8922], ["Be", 0.3188, 0.5993, 0.8778], ["O", 0.9885, 0.6548, 0.6916], ["Be", 0.728, 0.9211, 0.7869], ["O", 0.1077, 0.1422, 0.7515], ["O", 0.977, 0.9781, 0.9609], ["Be", 0.6435, 0.6918, 0.71], ["O", 0.4785, 0.5115, 0.6454], ["O", 0.8318, 0.1919, 0.6455], ["Be", 0.5044, 0.9791, 0.6802], ["O", 0.2382, 0.7954, 0.7467], ["O", 0.8305, 0.7197, 0.8672], ["Be", 0.3846, 0.8518, 0.8908], ["Ca", 0.8421, 0.0348, 0.6778], ["O", 0.5074, 0.2706, 0.9113], ["O", 0.8381, 0.5439, 0.8236], ["Ca", 0.1304, 0.6329, 0.9321], ["Be", 0.2349, 0.5027, 0.7158], ["O", 0.2455, 0.6851, 0.8852], ["O", 0.8068, 0.5743, 0.7345], ["O", 0.6718, 0.8319, 0.8735], ["O", 0.2483, 0.351, 0.7916], ["O", 0.536, 0.9828, 0.9635], ["Be", 0.4409, 0.1223, 0.8924], ["O", 0.9625, 0.24, 0.7856]]}, "definitions": "The barrier for holes is the channel's valence edge less the insulator's, and that for electrons is the insulator's conduction edge less the channel's. By our own rule, the glass's valence edge passes over one filled level for every 20 anions, which in oxides usually puts it 0.2 to 0.7 eV under the highest, and with nitrogen can put it further. Its conduction edge passes over up to as many empty levels that are spread over fewer than ten atoms.", "run_times": ["r²SCAN and HSE06 on the channel's crystal (8 atoms): 8 s on 16 vCPUs (Intel Xeon).", "melt, quench and vibrations of the glass with PET-MAD, 6 runs (146 atoms): 3,150 to 4,422 s each on 4 vCPUs (AMD EPYC).", "r²SCAN relaxation of the glass in the DFT code, 6 runs (146 atoms): 110 to 325 s each on 16 vCPUs (Intel Xeon).", "levels of the glass in the DFT code, once with HSE06 and twice with dielectric-dependent PBE0, 6 runs (146 atoms): 280 to 797 s each on 16 vCPUs (Intel Xeon).", "melt and quench of the insulator on the channel with PET-MAD, 10 runs (318 atoms): 688 to 2,479 s each on 16 vCPUs (AMD EPYC, Intel Xeon).", "r²SCAN relaxation of the stack in the DFT code, 10 runs (414 atoms): 169 to 435 s each on 16 vCPUs (Intel Xeon)."]}